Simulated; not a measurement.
{"material": "I4/m Nb₄N₅(001) on P-31c Ti₆O(10-10)", "family": "joints between two conductors", "design": {"substrate": "Ti6O", "film": "Nb4N5", "fit": 1}, "method": "One abrupt interface between two stoichiometric slabs in vacuum, at 0 K, with the film strained to the substrate. Indices are on the axes of each space group's standard setting. Each crystal was relaxed beforehand in r²SCAN+rVV10 in VASP. The learned potential PET-MAD ranked its faces and endings, and with D3 chose the arrangement, and but for magnetic metals and some other magnets set the film's thinning and inner displacements and each slab's far face, which DFT holds as they are. r²SCAN+rVV10 in our DFT code (PAW, 480 eV, dipole correction) relaxed up to 6 Å on each side of the interface, and the same atoms of each slab alone, for up to three pairs of endings. The values are those of the pair with the highest work of separation less the cost of its two cuts, which is the potential's less what the bare slabs gain in DFT.", "check_against_measurements": {"summary": "The works were compared with published values for 30 pairs. The 6 pairs of solid elements, whose values rest on estimated surface energies, were 0.27 J/m² off (root mean square), but the 24 of a metal on a carbide, nitride or boride, mostly measured as liquid drops and then raised by 28% (the median by which the solid metals' calculated surface energies exceed their liquids' measured surface tensions), were 1.3 J/m² too high on average, and their differences hardly beat predicting none (1.15 against 1.26 J/m²). The work functions of 41 faces, nearly all of elements, were 0.31 eV off, and 0.11 eV too low on average. Works between other compounds, and the distance, are unchecked. About a fifth of the library was added after this comparison: most of its magnets, ordered alloys and semimetals, every crystal of over 24 atoms, and those with Pr, Nd or a noble gas.", "properties": {"work of separation": {"bar": "missed, with an error in a change of 1.18 J/m², against a bar of 0.45 and 1.44 for predicting no change", "least_change_taken_as_resolved": "1.45 J/m²"}, "contact potential": {"bar": "missed, with an error in a change of 0.41 eV, against a bar of 0.30 and 0.82 for predicting no change", "least_change_taken_as_resolved": "0.45 eV"}}}, "warnings": ["Nothing tests how far the two crystals would react in time, or whether this interface could be grown. Other faces, endings or oxygen contents can give very different values."], "caution": "Some of these results are doubtful; see the notes after them.", "substrate": {"formula": "Ti6O", "space_group": "P-31c", "lattice_lengths_A": [5.097, 5.097, 9.437], "face": "(10-10)", "cells_in_the_ending": 1, "outer_planes_before_relaxing": "Ti₄, Ti₄O at 1.5 Å, Ti₄O at 3.0 Å", "on_the_relaxed_bare_face": "each element's outermost atom lies at a depth of 0.0 Å for Ti and 1.3 Å for O", "bare_work_function_eV": 3.25}, "film": {"formula": "Nb4N5", "space_group": "I4/m", "lattice_lengths_A": [6.866, 6.866, 4.275], "face": "(001)", "cells_in_the_ending": 1, "outer_planes_before_relaxing": "Nb₄N₅, Nb₄N₅ at 2.1 Å", "on_the_relaxed_bare_face": "each element's outermost atom lies at a depth of 0.0 Å for N and 0.3 Å for Nb", "note": "The lattice lengths are the unstrained crystal's, and the bare levels the strained film's.", "bare_work_function_eV": 3.14}, "fit": "2 cells of Nb₄N₅(001) on 2 of Ti₆O(10-10), with [1-10] along [0001], in 96.2 Å² and 192 atoms; the film is strained by +5.0% and −2.8% in the plane and −0.3% along its normal", "values": {"work_of_separation_J_per_m2": 3.69, "shortest_distance_across_A": 1.95, "contact_potential_eV": -0.11}, "standard_errors": {}, "definitions": {"work_of_separation_J_per_m2": "The energy to part the interface into two relaxed slabs, with the film still strained.", "shortest_distance_across_A": "The shortest distance between an atom of the substrate and one of the film.", "contact_potential_eV": "The film's work function less the substrate's, on the bare faces that join."}, "search": ["the learned potential PET-MAD, with D3's dispersion, relaxed 48 placings of 3 pairs of endings, and has a work of separation of 3.92 J/m² for this one", "Ti₆O ends, before relaxing and in one cell of its face, in Ti₄, Ti₄O at 1.5 Å, Ti₄O at 3.0 Å", "Nb₄N₅ ends, before relaxing and in one cell of its face, in Nb₄N₅, Nb₄N₅ at 2.1 Å"], "other_endings": ["in the same DFT with Ti₆O ending in Ti₄O, Ti₄O at 1.5 Å, Ti₄ at 2.9 Å, which ranks 0.36 J/m² behind: contact potential −0.10 eV and work of separation 3.33 J/m², with a bare work function of 3.24 eV for Ti₆O and N–Ti nearest across (its joined cell's furthest atom, of O, moved 1.85 Å; less sure, for a rearranged joined cell and the start of a reaction or of mixing)", "in the same DFT with Ti₆O ending in Ti₂, Ti₄O at 1.5 Å, Ti₄O at 3.0 Å (the cut goes through a plane of Ti₄, and leaves it partly filled, with Ti₂), which ranks 0.72 J/m² behind: contact potential −0.15 eV and work of separation 3.15 J/m², with a bare work function of 3.30 eV for Ti₆O and N–Ti nearest across (its joined cell's furthest atom, of Ti, moved 2.00 Å; less sure, for a rearranged joined cell and the start of a reaction or of mixing)"], "bonding": "shortest distance across 1.95 Å (N–Ti, the film's atom first); contacts within 1.17 times their covalent radii and 0.7 Å of both atoms' shortest: N–Ti 21.8 per nm² at 1.95–2.46 Å, Nb–Ti 4.2 per nm² at 2.51–3.23 Å", "structure": {"cell_A": [[0.0, 9.437, 0.0], [-10.194, 0.0, 0.0], [0.0, 0.0, 38.4]], "symbols": "Ti Ti O Ti Ti Ti Ti O Ti Ti Ti Ti Ti Ti Ti Ti O Ti Ti Ti Ti O Ti Ti Ti Ti Ti Ti Ti Ti O Ti Ti Ti Ti O Ti Ti Ti Ti Ti Ti Ti Ti O Ti Ti Ti Ti O Ti Ti Ti Ti Ti Ti Ti Ti O Ti Ti Ti Ti O Ti Ti Ti Ti Ti Ti Ti Ti O Ti Ti Ti Ti O Ti Ti Ti Ti Ti Ti Nb Nb Nb Nb N N N N N Nb Nb Nb Nb N N N N N Nb Nb Nb Nb N N N N N Nb Nb Nb Nb N N N N N Nb Nb Nb Nb N N N N N Nb Nb Nb Nb N N N N N Nb Nb Nb Nb N N N N N Nb Nb Nb Nb N N N N N Nb Nb Nb Nb N N N N N Nb Nb Nb Nb N N N N N Nb Nb Nb Nb N N N N N Nb Nb Nb Nb N N N N N", "substrate_atoms": 84, "positions_from_the_learned_potential_A": [[-3.59, 5.86, 7.15], [-1.49, 8.3, 7.14], [-10.18, 7.08, 7.09], [-1.48, 3.47, 7.16], [-3.61, 1.25, 7.16], [-0.96, 5.84, 8.43], [-4.12, 8.32, 8.43], [-2.55, 2.36, 8.48], [-4.25, 3.61, 8.61], [-0.85, 1.1, 8.6], [-1.72, 3.58, 9.97], [-3.37, 1.13, 9.98], [-3.47, 5.88, 10.04], [-1.63, 8.27, 10.04], [-0.88, 5.83, 11.47], [-4.22, 8.32, 11.47], [-2.55, 7.08, 11.47], [-4.24, 3.58, 11.5], [-0.85, 1.14, 11.5], [-3.38, 5.84, 12.93], [-1.71, 8.31, 12.93], [-5.1, 2.36, 12.94], [-1.68, 3.6, 12.95], [-3.42, 1.12, 12.95], [-4.24, 3.55, 14.45], [-0.82, 1.25, 14.51], [-0.87, 5.78, 14.41], [-4.28, 8.34, 14.47], [-3.51, 5.88, 15.87], [-1.58, 8.35, 15.8], [-10.17, 7.03, 15.72], [-1.85, 3.72, 16.26], [-3.25, 1.15, 16.05], [-0.95, 6.24, 17.23], [-4.14, 8.26, 17.28], [-2.79, 2.44, 17.6], [-4.41, 3.74, 17.41], [-0.96, 1.67, 18.25], [-1.87, 3.79, 20.52], [-4.07, 1.21, 18.74], [-3.04, 5.86, 18.56], [-1.79, 8.6, 18.53], [-8.68, 5.86, 7.15], [-6.59, 8.3, 7.14], [-5.09, 7.08, 7.09], [-6.58, 3.47, 7.16], [-8.71, 1.25, 7.16], [-6.06, 5.84, 8.43], [-9.22, 8.32, 8.43], [-7.64, 2.36, 8.48], [-9.34, 3.61, 8.61], [-5.95, 1.1, 8.6], [-6.82, 3.58, 9.97], [-8.47, 1.13, 9.98], [-8.57, 5.88, 10.04], [-6.73, 8.27, 10.04], [-5.98, 5.83, 11.47], [-9.31, 8.32, 11.47], [-7.65, 7.08, 11.47], [-9.34, 3.58, 11.5], [-5.95, 1.14, 11.5], [-8.48, 5.84, 12.93], [-6.81, 8.31, 12.93], [-10.19, 2.36, 12.94], [-6.78, 3.6, 12.95], [-8.51, 1.12, 12.95], [-9.27, 3.61, 14.31], [-6.0, 1.09, 14.31], [-6.0, 5.87, 14.56], [-9.32, 8.26, 14.41], [-8.56, 5.82, 16.04], [-6.82, 8.27, 15.99], [-5.17, 7.1, 15.98], [-6.82, 3.57, 15.76], [-8.53, 0.99, 15.78], [-5.93, 6.23, 18.02], [-9.03, 7.87, 18.28], [-7.65, 2.29, 17.13], [-9.44, 3.19, 16.91], [-5.89, 1.26, 16.96], [-7.05, 3.69, 18.5], [-8.13, 0.99, 18.58], [-9.58, 4.97, 18.63], [-6.82, 8.53, 20.39], [-2.7, 5.72, 30.99], [-0.94, 1.92, 31.0], [-4.0, 2.9, 30.99], [-9.85, 4.73, 30.99], [-1.81, 3.82, 31.31], [-9.07, 2.78, 31.15], [-4.76, 4.85, 31.15], [-0.74, 6.6, 31.21], [-2.9, 1.04, 31.2], [-2.77, 0.95, 29.01], [-0.87, 6.69, 29.02], [-8.79, 2.97, 29.02], [-5.04, 4.67, 29.02], [-6.92, 3.82, 28.99], [-3.87, 2.86, 29.03], [-9.96, 4.78, 29.03], [-0.79, 1.97, 29.05], [-2.84, 5.67, 29.05], [-2.74, 5.7, 26.89], [-0.9, 1.94, 26.9], [-3.74, 3.0, 26.9], [-10.09, 4.64, 26.9], [-1.82, 3.82, 26.88], [-9.01, 2.81, 26.89], [-4.82, 4.84, 26.89], [-0.73, 6.64, 26.88], [-2.91, 1.0, 26.88], [-2.75, 0.98, 24.82], [-0.89, 6.67, 24.77], [-8.8, 3.0, 24.79], [-5.03, 4.64, 24.78], [-6.91, 3.82, 24.8], [-3.89, 2.84, 24.79], [-9.94, 4.81, 24.79], [-0.73, 1.93, 24.77], [-2.9, 5.69, 24.78], [-2.77, 5.75, 22.7], [-0.82, 1.95, 22.67], [-3.81, 2.99, 22.65], [-10.02, 4.67, 22.67], [-1.81, 3.84, 22.6], [-8.97, 2.82, 22.68], [-4.83, 4.82, 22.63], [-0.74, 6.65, 22.64], [-2.93, 1.0, 22.78], [-2.59, 0.95, 20.78], [-0.8, 6.71, 20.49], [-9.0, 2.87, 20.52], [-4.93, 4.69, 20.43], [-6.93, 3.81, 20.52], [-3.79, 2.79, 20.45], [-9.99, 4.76, 20.54], [-0.82, 2.02, 20.37], [-2.84, 5.69, 20.51], [-7.8, 1.0, 30.99], [-6.04, 6.64, 31.0], [-9.1, 7.62, 30.99], [-4.75, 0.01, 30.99], [-6.9, 8.54, 31.31], [-3.97, 7.5, 31.15], [-9.85, 0.13, 31.15], [-5.84, 1.88, 31.21], [-8.0, 5.76, 31.2], [-7.87, 5.66, 29.01], [-5.96, 1.97, 29.02], [-3.7, 7.69, 29.02], [-10.14, 9.39, 29.02], [-1.82, 8.54, 28.99], [-8.96, 7.58, 29.03], [-4.87, 0.06, 29.03], [-5.89, 6.69, 29.05], [-7.94, 0.95, 29.05], [-7.84, 0.98, 26.89], [-5.99, 6.66, 26.9], [-8.84, 7.72, 26.9], [-4.99, 9.36, 26.9], [-6.92, 8.54, 26.88], [-3.91, 7.53, 26.89], [-9.92, 0.12, 26.89], [-5.83, 1.92, 26.88], [-8.01, 5.72, 26.88], [-7.86, 5.69, 24.78], [-5.98, 1.94, 24.79], [-3.7, 7.71, 24.78], [-10.14, 9.35, 24.81], [-1.82, 8.53, 24.8], [-9.0, 7.54, 24.75], [-4.84, 0.08, 24.78], [-5.84, 6.64, 24.73], [-7.99, 0.97, 24.79], [-7.85, 1.01, 22.71], [-5.96, 6.62, 22.61], [-8.92, 7.67, 22.58], [-4.97, 9.36, 22.66], [-6.93, 8.52, 22.56], [-3.91, 7.54, 22.64], [-9.89, 0.11, 22.71], [-5.83, 1.95, 22.7], [-8.01, 5.7, 22.66], [-7.79, 5.75, 20.56], [-5.94, 1.97, 20.66], [-3.97, 7.68, 20.42], [-10.01, 0.04, 20.55], [-1.82, 8.51, 20.55], [-8.88, 7.64, 20.36], [-4.85, 0.15, 20.51], [-5.9, 6.68, 20.26], [-7.91, 0.93, 20.53]], "relaxed_positions_A": [[-3.59, 5.86, 7.15], [-1.49, 8.3, 7.14], [-10.18, 7.08, 7.09], [-1.48, 3.47, 7.16], [-3.61, 1.25, 7.16], [-0.96, 5.84, 8.43], [-4.12, 8.32, 8.43], [-2.55, 2.36, 8.48], [-4.25, 3.61, 8.61], [-0.85, 1.1, 8.6], [-1.72, 3.58, 9.97], [-3.37, 1.13, 9.98], [-3.47, 5.88, 10.04], [-1.63, 8.27, 10.04], [-0.88, 5.83, 11.47], [-4.22, 8.32, 11.47], [-2.55, 7.08, 11.47], [-4.24, 3.58, 11.5], [-0.85, 1.14, 11.5], [-3.38, 5.84, 12.93], [-1.71, 8.31, 12.93], [-5.1, 2.36, 12.94], [-1.68, 3.6, 12.95], [-3.42, 1.12, 12.95], [-4.28, 3.56, 14.41], [-0.79, 1.26, 14.49], [-0.91, 5.77, 14.44], [-4.27, 8.3, 14.45], [-3.62, 5.77, 15.93], [-1.56, 8.42, 15.81], [-10.19, 7.07, 15.75], [-1.89, 3.76, 16.35], [-3.34, 1.13, 16.03], [-1.02, 6.32, 17.28], [-4.06, 8.19, 17.27], [-2.79, 2.36, 17.55], [-4.37, 3.62, 17.92], [-0.97, 1.73, 18.27], [-2.0, 3.89, 20.47], [-4.1, 1.04, 18.74], [-3.1, 5.83, 18.57], [-1.8, 8.66, 18.55], [-8.68, 5.86, 7.15], [-6.59, 8.3, 7.14], [-5.09, 7.08, 7.09], [-6.58, 3.47, 7.16], [-8.71, 1.25, 7.16], [-6.06, 5.84, 8.43], [-9.22, 8.32, 8.43], [-7.64, 2.36, 8.48], [-9.34, 3.61, 8.61], [-5.95, 1.1, 8.6], [-6.82, 3.58, 9.97], [-8.47, 1.13, 9.98], [-8.57, 5.88, 10.04], [-6.73, 8.27, 10.04], [-5.98, 5.83, 11.47], [-9.31, 8.32, 11.47], [-7.65, 7.08, 11.47], [-9.34, 3.58, 11.5], [-5.95, 1.14, 11.5], [-8.48, 5.84, 12.93], [-6.81, 8.31, 12.93], [-10.19, 2.36, 12.94], [-6.78, 3.6, 12.95], [-8.51, 1.12, 12.95], [-9.22, 3.64, 14.29], [-5.99, 1.08, 14.34], [-6.07, 5.89, 14.55], [-9.31, 8.27, 14.44], [-8.61, 5.81, 16.13], [-6.81, 8.3, 16.05], [-5.19, 7.08, 15.98], [-6.73, 3.64, 15.81], [-8.53, 0.99, 15.79], [-5.87, 6.29, 18.08], [-9.13, 7.92, 18.28], [-7.68, 2.37, 17.11], [-9.47, 3.23, 16.77], [-5.95, 1.26, 17.04], [-7.16, 3.82, 18.49], [-8.22, 1.13, 18.57], [-9.84, 4.81, 18.64], [-6.86, 8.67, 20.31], [-2.75, 5.84, 31.01], [-0.99, 2.04, 31.01], [-4.05, 3.02, 31.01], [-9.9, 4.85, 31.01], [-1.86, 3.94, 31.33], [-9.12, 2.9, 31.17], [-4.81, 4.97, 31.17], [-0.79, 6.72, 31.22], [-2.96, 1.16, 31.22], [-2.83, 1.06, 29.03], [-0.92, 6.81, 29.04], [-8.85, 3.09, 29.04], [-5.1, 4.78, 29.04], [-6.97, 3.93, 29.01], [-3.92, 2.98, 29.05], [-10.02, 4.9, 29.05], [-0.85, 2.09, 29.07], [-2.9, 5.79, 29.06], [-2.8, 5.81, 26.91], [-0.95, 2.06, 26.91], [-3.8, 3.11, 26.92], [-10.15, 4.76, 26.92], [-1.87, 3.94, 26.9], [-9.06, 2.93, 26.9], [-4.88, 4.95, 26.91], [-0.78, 6.76, 26.9], [-2.97, 1.12, 26.9], [-2.81, 1.09, 24.8], [-1.0, 6.75, 24.77], [-8.83, 3.1, 24.79], [-5.08, 4.77, 24.75], [-6.96, 3.94, 24.78], [-3.99, 2.93, 24.79], [-9.99, 4.93, 24.81], [-0.8, 2.03, 24.81], [-2.98, 5.79, 24.82], [-2.77, 5.88, 22.73], [-0.93, 2.08, 22.69], [-3.92, 3.06, 22.6], [-10.15, 4.75, 22.66], [-1.95, 3.94, 22.6], [-9.08, 2.88, 22.7], [-4.86, 4.94, 22.65], [-0.75, 6.77, 22.63], [-3.01, 1.08, 22.77], [-2.65, 0.97, 20.8], [-0.84, 6.81, 20.47], [-9.05, 2.9, 20.54], [-5.07, 4.83, 20.49], [-7.07, 3.92, 20.57], [-3.89, 2.87, 20.21], [-10.06, 4.84, 20.57], [-0.92, 2.08, 20.38], [-2.89, 5.77, 20.55], [-7.85, 1.12, 31.01], [-6.09, 6.75, 31.01], [-9.15, 7.74, 31.01], [-4.81, 0.13, 31.01], [-6.96, 8.66, 31.33], [-4.03, 7.62, 31.17], [-9.91, 0.25, 31.17], [-5.89, 2.0, 31.22], [-8.06, 5.88, 31.22], [-7.92, 5.78, 29.03], [-6.02, 2.09, 29.04], [-3.75, 7.81, 29.04], [-10.19, 9.5, 29.04], [-1.87, 8.65, 29.01], [-9.02, 7.69, 29.05], [-4.92, 0.18, 29.05], [-5.95, 6.81, 29.07], [-7.99, 1.07, 29.06], [-7.9, 1.09, 26.91], [-6.05, 6.78, 26.91], [-8.89, 7.83, 26.92], [-5.05, 9.48, 26.92], [-6.97, 8.65, 26.9], [-3.96, 7.64, 26.9], [-9.97, 0.23, 26.91], [-5.88, 2.04, 26.9], [-8.06, 5.83, 26.9], [-7.91, 5.82, 24.75], [-6.08, 2.04, 24.78], [-3.76, 7.82, 24.76], [-10.17, 9.47, 24.77], [-1.87, 8.65, 24.78], [-9.08, 7.65, 24.78], [-4.91, 0.21, 24.8], [-5.9, 6.76, 24.76], [-8.07, 1.06, 24.81], [-7.86, 1.11, 22.71], [-6.03, 6.74, 22.62], [-8.97, 7.76, 22.57], [-5.05, 9.47, 22.66], [-6.99, 8.62, 22.53], [-4.0, 7.61, 22.64], [-9.95, 0.22, 22.7], [-5.88, 2.07, 22.63], [-8.08, 5.77, 22.66], [-7.88, 5.82, 20.6], [-5.98, 2.16, 20.51], [-3.96, 7.72, 20.4], [-10.11, 0.11, 20.59], [-1.89, 8.56, 20.64], [-8.93, 7.71, 20.33], [-4.88, 0.22, 20.51], [-6.02, 6.79, 20.22], [-7.94, 1.01, 20.53]], "largest_force_eV_per_A": 0.068}, "notes_on_the_results": {"warnings": ["The joined cell has rearranged, moving an atom of Ti in Ti₆O by 1.7 Å, and another search could end elsewhere.", "The crystals have begun to react or mix, and the values include that. These atoms have lost at least half of their shortest bonds to their own crystal, and are bonded to the other: 2 Ti of Ti₆O (from O to N)."]}, "run_times": ["structure search with the learned potential PET-MAD and D3 (192 atoms): 686 s on 16 vCPUs (AMD EPYC).", "r²SCAN+rVV10 relaxation of a slab in our DFT code, 7 runs (84 to 192 atoms): 137 to 1,208 s each on 16 vCPUs (AMD EPYC, Intel Xeon).", "r²SCAN+rVV10 single point of a slab in our DFT code, 3 runs (192 atoms): 224 to 289 s each on 60 vCPUs (AMD EPYC, Intel Xeon).", "r²SCAN+rVV10 single point of a slab in our DFT code, 4 runs (84 to 108 atoms): 87 to 246 s each on 16 vCPUs (AMD EPYC, Intel Xeon)."]}